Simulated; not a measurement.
{"material": "ZrO2 with Sn on 6.25% of the cation sites, as a (001) film at +2% biaxial strain", "wanted": "its permittivity, stiffness and piezoelectric constants", "series": ["ZrO2 with 2 X on cation sites, in a cell of 32 formula units, as a (001) film at +2% strain: the element X changes", "Fluorite oxides with 2 Sn on cation sites, in a cell of 32 formula units, as a (001) film at +2% strain: the host changes", "ZrO2 with 2 Sn on cation sites, in a cell of 32 formula units, as a (001) film: the strain changes"], "method": "Plane-wave PAW DFT in our DFT code, at 0 K, in a neutral periodic cell of 32 formula units, Zr30Sn2O64, with a smooth cutoff centred at 570 eV (510 in HSE06). Structures were searched with the learned potential PET-MAD, and relaxed on the forces of r²SCAN+rVV10. The cations are in one fixed quasi-random arrangement. The search for the tetragonal phase leans against forms in which Hf and Zr lose their eighth bond, so such a form can lie lower. The film is a bulk cell with no surfaces, whose plane is held at this strain from the same composition's stress-free polar phase (positive is tensile). It can stretch and shear out of that plane. The other phases are clamped to that plane, each in the lowest of the orientations that fit it best. One that wasn't found may last in an orientation that fits less well. Values in r²SCAN, PBEsol and LDA are each relaxed again in that functional, on its own lattice. Gaps are between the last filled and the first empty level on four k-points that include Γ, after a search for lower electronic states, and HSE06's are on the r²SCAN+rVV10 structures. Optical permittivities and Born charges are by perturbation theory, on k-points that our DFT code refines. The ions' harmonic response, the stiffness and the Berry phases are by finite differences on the k-point (¼, ¼, ¼).", "definitions": "Permittivities are relative and at fixed strain, stiffnesses are at fixed field, and piezoelectric constants are the proper ones. All are those of one domain, with no part from moving walls, hopping defects or a change of phase. Axes 1, 2 and 3 are x, y and z, which lie along or near each cell's a, b and c. In the polar phase a is the long axis, and c points along the polarisation as counted from the fluorite structure. The tetragonal phase has a cell like the fluorite's, and its fourfold axis is that of its largest shift, which is usually a. d33f is along the normal of the film, with the plane across it clamped. A mean is a third of the trace. Stiffnesses are the slopes of the stress in the strained state, and C13 is that of σ3. The effective polar frequency is that at which one vibration with all the Born charges' strength would give the ions' part of the permittivity. The shifts are means along axis 3, for a field or a strain along it, and linearity is tested only there. Coordinations are Hoppe's effective ones.", "known_errors": ["Mean errors of r²SCAN+rVV10 against measurements at room temperature, with marks that were set beforehand: monoclinic and polar fluorites' static permittivity, 17% on 4 values (mark 25%); bulk yttria-stabilised zirconia's static permittivity, 21% on 4 values (mark 20%) and 44% on 1 change with doping, which misses; doped tetragonal and cubic films' static permittivity, 41% on 6 values (mark 25%), which misses; yttria-stabilised zirconia's optical permittivity, 9% on 1 value (mark 10%).", "For HfO2 and its alloys alone, the sizes were off by these amounts: static permittivity −31 to +145% (8 values).", "For ZrO2 and its alloys alone, the sizes were off by these amounts: static permittivity −11 to +27% (6 values); optical permittivity +9% (1 value).", "Laboratories differ by up to about half on these permittivities. Stiffnesses, piezoelectric constants, strained films and uncompensated vacancies weren't checked against measurements.", "Against denser k-meshes, in one or two doped cells, the semilocal permittivities, stiffnesses and e33 moved by 0.2% at most, and the shears' e by under 2%, but the one k-point splits tetragonal HfO2's two equal principal values by up to 6%.", "In 16 polar cells VASP, along our DFT code's patterns of shifts, differed on average by 2.9% in the ions' part of ε33, 3.7% in e33 and 0.6% in C33.", "In 3 doped hafnias, the standard deviation between two or three quasi-random arrangements was 0 to 2% in the monoclinic phase's mean static permittivity, 1 to 5% in the polar one's, 18 to 39% in the tetragonal one's and 7 to 43% in e33.", "In 5 doped zirconias, the standard deviation between two or three quasi-random arrangements was 0 to 1% in the monoclinic phase's mean static permittivity, 1 to 10% in the polar one's, 2 to 7% in the tetragonal one's and 3 to 32% in e33."], "phases": {"polar orthorhombic (Pca2₁)": {"mean_static_permittivity": {"r²SCAN+rVV10": 26.9, "r²SCAN": 28.1, "PBEsol": 28.5, "LDA": 26.6}, "static_permittivity_normal_to_the_film": {"r²SCAN+rVV10": 29.3, "r²SCAN": 30.6, "PBEsol": 30.2, "LDA": 28.2}, "static_permittivity_11_22_33": {"r²SCAN+rVV10": [21.0, 30.5, 29.3], "r²SCAN": [21.0, 32.6, 30.6], "PBEsol": [22.5, 32.8, 30.2], "LDA": [21.7, 29.8, 28.2]}, "mean_optical_permittivity": {"r²SCAN+rVV10": 5.0, "r²SCAN": 4.97, "PBEsol": 5.48, "LDA": 5.47}, "e33_C_per_m2": {"r²SCAN+rVV10": -2.43, "r²SCAN": -2.31, "PBEsol": -2.35, "LDA": -2.62}, "e31_C_per_m2": {"r²SCAN+rVV10": -3.44, "r²SCAN": -3.79, "PBEsol": -3.34, "LDA": -2.97}, "e32_C_per_m2": {"r²SCAN+rVV10": -2.33, "r²SCAN": -2.34, "PBEsol": -2.27, "LDA": -2.24}, "e15_C_per_m2": {"r²SCAN+rVV10": -0.57, "r²SCAN": -0.65, "PBEsol": -0.58, "LDA": -0.5}, "e24_C_per_m2": {"r²SCAN+rVV10": 0.53, "r²SCAN": 0.5, "PBEsol": 0.56, "LDA": 0.54}, "d33f_pm_per_V": {"r²SCAN+rVV10": -7.16, "r²SCAN": -6.76, "PBEsol": -7.21, "LDA": -7.97}, "C11_C22_C33_GPa": {"r²SCAN+rVV10": [212, 352, 341], "r²SCAN": [174, 348, 342], "PBEsol": [210, 339, 328], "LDA": [258, 357, 332]}, "C23_C13_C12_GPa": {"r²SCAN+rVV10": [105, 54, 58], "r²SCAN": [105, 42, 45], "PBEsol": [103, 57, 61], "LDA": [106, 71, 80]}, "C44_C55_C66_GPa": {"r²SCAN+rVV10": [81, 60, 95], "r²SCAN": [79, 46, 86], "PBEsol": [76, 56, 91], "LDA": [81, 70, 104]}, "gap_eV": {"r²SCAN+rVV10": 4.23, "r²SCAN": 4.28, "PBEsol": 3.56, "LDA": 3.55, "HSE06": 5.32}, "lattice_constants_A": {"r²SCAN+rVV10": [5.381, 5.158, 5.035], "r²SCAN": [5.403, 5.169, 5.053], "PBEsol": [5.368, 5.149, 5.021], "LDA": [5.321, 5.114, 4.973]}, "what_explains_them_in_r²SCAN+rVV10": {"angles_deg": [90.4, 90.0, 90.0], "volume_per_cation_site_A3": 34.93, "density_g_per_cm3": 5.939, "by_element": {"Sn": {"coordination": 5.9, "bond_A": 2.091, "bader_charge_e": 2.57, "mean_born_charge_e": 4.52, "shift_against_O_pm_per_MV_per_cm": 0.93, "shift_against_O_pm_per_percent_of_strain": -1.89}, "Zr": {"coordination": 6.5, "bond_A": 2.152, "bader_charge_e": 2.69, "mean_born_charge_e": 5.36, "shift_against_O_pm_per_MV_per_cm": 1.05, "shift_against_O_pm_per_percent_of_strain": -1.6}, "O": {"coordination": 3.3, "bond_A": 2.149, "bader_charge_e": -1.34, "mean_born_charge_e": -2.65}}, "mean_stress_in_the_plane_GPa": 7.2, "anions'_mean_polar_shift_A": 0.241, "effective_polar_frequency_per_cm": 285, "ions'_part_of_the_permittivity_33": {"linear": 24.3, "between fields of ±1 MV/cm": 24.3}, "with_the_ions_clamped": {"e33_C_per_m2": 0.58, "C33_GPa": 407}, "ions'_part_of_e33_C_per_m2": {"linear": -3.0, "between strains of ±0.5%": -3.0}}}, "tetragonal (P4₂/nmc)": {"not_found": "It relaxed to a structure nearer to the polar phase. It ended 0.09 Å rms from the pure polar phase, with 0 atoms over 0.7 Å from its sites, and 14% of the way to the Pbcn phase."}, "monoclinic (P2₁/c)": {"orientation": "It has its long axis (when stress-free) in the film's plane and its twofold axis in the film's plane.", "mean_static_permittivity": {"r²SCAN+rVV10": 19.6, "r²SCAN": 20.1, "PBEsol": 20.4, "LDA": 19.2}, "static_permittivity_normal_to_the_film": {"r²SCAN+rVV10": 22.4, "r²SCAN": 22.9, "PBEsol": 23.3, "LDA": 21.8}, "static_permittivity's_principal_values": {"r²SCAN+rVV10": [16.2, 20.0, 22.5], "r²SCAN": [16.6, 20.6, 23.0], "PBEsol": [17.0, 20.8, 23.3], "LDA": [16.1, 19.5, 21.9]}, "mean_optical_permittivity": {"r²SCAN+rVV10": 4.83, "r²SCAN": 4.81, "PBEsol": 5.26, "LDA": 5.25}, "gap_eV": {"r²SCAN+rVV10": 4.04, "r²SCAN": 4.07, "PBEsol": 3.41, "LDA": 3.41, "HSE06": 5.1}, "lattice_constants_A": {"r²SCAN+rVV10": [5.381, 5.158, 5.149], "r²SCAN": [5.403, 5.169, 5.16], "PBEsol": [5.368, 5.149, 5.143], "LDA": [5.321, 5.114, 5.106]}, "what_explains_them_in_r²SCAN+rVV10": {"angles_deg": [90.0, 99.2, 90.0], "volume_per_cation_site_A3": 35.27, "density_g_per_cm3": 5.882, "by_element": {"Sn": {"coordination": 6.2, "bond_A": 2.096, "bader_charge_e": 2.6, "mean_born_charge_e": 4.57, "shift_against_O_pm_per_MV_per_cm": 0.71}, "Zr": {"coordination": 6.6, "bond_A": 2.139, "bader_charge_e": 2.69, "mean_born_charge_e": 5.29, "shift_against_O_pm_per_MV_per_cm": 0.68}, "O": {"coordination": 3.4, "bond_A": 2.139, "bader_charge_e": -1.34, "mean_born_charge_e": -2.62}}, "mean_stress_in_the_plane_GPa": 0.1, "effective_polar_frequency_per_cm": 345, "ions'_part_of_the_permittivity_33": {"linear": 17.4, "between fields of ±1 MV/cm": 17.5}}}}, "changes": {"from": "ZrO2 with Sn on 6.25% of the cation sites, as a (001) film at 0% biaxial strain", "the polar phase's static permittivity normal to the film": {"r²SCAN+rVV10": 1.6, "r²SCAN": 1.6, "PBEsol": 1.9, "LDA": 2.2, "methods_agree_on_the_sign": "yes"}, "the polar phase's e33, in C/m²": {"r²SCAN+rVV10": -0.37, "r²SCAN": -0.3, "PBEsol": -0.46, "LDA": -0.64, "methods_agree_on_the_sign": "yes"}, "the polar phase's d33 with its plane clamped, in pm/V": {"r²SCAN+rVV10": -1.49, "r²SCAN": -1.2, "PBEsol": -1.87, "LDA": -2.57, "methods_agree_on_the_sign": "yes"}}, "r²SCAN+rVV10_structure_of_the_polar_phase": {"cell_A": [[10.762, 0.0, 0.0], [0.0, 10.316, 0.0], [0.003, -0.077, 10.069]], "fractional_positions": {"Sn": "0.9744 0.9986 0.9921; 0.7744 0.4988 0.7404", "Zr": "0.9846 0.9925 0.5009; 0.0143 0.7607 0.7526; 0.0182 0.7584 0.2491; 0.9831 0.4921 0.0012; 0.9904 0.4952 0.4958; 0.0155 0.2585 0.7468; 0.0143 0.2541 0.2494; 0.7605 0.9934 0.7481; 0.7660 0.9935 0.2492; 0.7351 0.7523 0.9977; 0.7349 0.7598 0.4982; 0.7667 0.4922 0.2528; 0.7313 0.2602 0.9995; 0.7363 0.2587 0.5020; 0.4879 0.9916 0.0008; 0.4853 0.9928 0.5015; 0.5117 0.7536 0.7493; 0.5164 0.7552 0.2503; 0.4830 0.4902 0.0028; 0.4849 0.4941 0.5020; 0.5111 0.2564 0.7517; 0.5160 0.2569 0.2536; 0.2649 0.9931 0.7540; 0.2673 0.9914 0.2507; 0.2378 0.7547 0.0024; 0.2352 0.7583 0.5027; 0.2627 0.4938 0.7512; 0.2643 0.4901 0.2515; 0.2348 0.2531 0.0002; 0.2369 0.2554 0.4997", "O": "0.8573 0.8629 0.8741; 0.8882 0.8596 0.6244; 0.8605 0.8589 0.3728; 0.8988 0.8655 0.1234; 0.9298 0.5979 0.8254; 0.8197 0.5957 0.5683; 0.9342 0.5926 0.3228; 0.8189 0.5946 0.0777; 0.8510 0.3667 0.8730; 0.8929 0.3641 0.6233; 0.8624 0.3581 0.3745; 0.8894 0.3579 0.1234; 0.9290 0.0981 0.8214; 0.8182 0.0950 0.5753; 0.9322 0.0927 0.3259; 0.8172 0.0955 0.0735; 0.6082 0.8843 0.8740; 0.6374 0.8923 0.6237; 0.6110 0.8914 0.3740; 0.6456 0.8863 0.1241; 0.6798 0.6500 0.8221; 0.5683 0.6587 0.5725; 0.6823 0.6561 0.3241; 0.5688 0.6546 0.0738; 0.5972 0.3773 0.8858; 0.6432 0.3934 0.6353; 0.6120 0.3899 0.3817; 0.6395 0.3908 0.1307; 0.6779 0.1521 0.8267; 0.5693 0.1590 0.5743; 0.6836 0.1571 0.3261; 0.5697 0.1532 0.0802; 0.3586 0.8591 0.8765; 0.3885 0.8604 0.6268; 0.3614 0.8585 0.3766; 0.3973 0.8603 0.1259; 0.4290 0.5932 0.8273; 0.3195 0.5958 0.5775; 0.4326 0.5917 0.3250; 0.3176 0.5917 0.0782; 0.3531 0.3607 0.8761; 0.3905 0.3614 0.6265; 0.3614 0.3596 0.3769; 0.3895 0.3562 0.1268; 0.4303 0.0932 0.8275; 0.3194 0.0940 0.5775; 0.4326 0.0943 0.3277; 0.3191 0.0909 0.0744; 0.1066 0.8946 0.8857; 0.1385 0.8911 0.6314; 0.1107 0.8895 0.3807; 0.1530 0.8756 0.1367; 0.1792 0.6594 0.8246; 0.0688 0.6574 0.5774; 0.1813 0.6522 0.3303; 0.0692 0.6521 0.0753; 0.1054 0.3910 0.8740; 0.1418 0.3905 0.6235; 0.1118 0.3879 0.3737; 0.1391 0.3851 0.1247; 0.1804 0.1579 0.8224; 0.0687 0.1571 0.5727; 0.1823 0.1551 0.3243; 0.0690 0.1487 0.0743"}}, "run_times": ["one phase's search with PET-MAD, and its r²SCAN+rVV10 relaxations in our DFT code, 6 runs (96 atoms): 146 to 471 s each on 8 vCPUs (AMD EPYC).", "one phase's r²SCAN+rVV10 relaxations in our DFT code as a clamped film, with starts and steps from PET-MAD, 3 runs (96 atoms): 225 to 415 s each on 8 vCPUs (AMD EPYC, Intel Xeon).", "r²SCAN+rVV10 relaxations and responses to fields and strains, for 2 phases, in our DFT code (96 atoms): 2,629 s on 16 vCPUs (Intel Xeon).", "the phases relaxed again in r²SCAN, in our DFT code, with steps from PET-MAD (96 atoms): 284 s on 8 vCPUs (AMD EPYC).", "r²SCAN relaxations and responses to fields and strains, for 2 phases, in our DFT code (96 atoms): 1,667 s on 16 vCPUs (Intel Xeon).", "the phases relaxed again in PBEsol, in our DFT code, with steps from PET-MAD (96 atoms): 353 s on 8 vCPUs (Intel Xeon).", "PBEsol relaxations and responses to fields and strains, for 2 phases, in our DFT code (96 atoms): 1,418 s on 16 vCPUs (Intel Xeon).", "the phases relaxed again in LDA, in our DFT code, with steps from PET-MAD (96 atoms): 177 s on 8 vCPUs (Intel Xeon).", "LDA relaxations and responses to fields and strains, for 2 phases, in our DFT code (96 atoms): 665 s on 16 vCPUs (AMD EPYC).", "HSE06 single points in our DFT code, with a search for lower electronic states (96 atoms): 19 s on one H100."]}